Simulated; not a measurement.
{"film": "amorphous In–Ga–Zn oxide (In:Ga:Zn = 4:1:1)", "defect": "two H in an oxygen vacancy", "method": "Plane-wave PAW DFT in VASP 6.6.1, with the potentials In_d, Ga_d_GW, Zn, O and H, at 450 eV, in a periodic amorphous cell of about 72 metal atoms, made self-consistent at the one k-point (¼, ¼, ¼). Each run begins with a rough one in PBEsol, which in a charged cell gives a BRMIX warning, as it starts from neutral atoms. Every run is a single point at a structure that r²SCAN relaxed in our DFT code, in a cell that a learned potential had quenched. A defect's structure is a minimum from a search about one site. It needn't be the lowest there, nor its charge the stable one. The cell has one defect for about 100 O, and a uniform background cancels any charge. Its O are matched to the perfect film's by the least movement, which also names any vacant site, and a distance from the defect is from the nearest of that site and its H. r²SCAN and LAK are meta-GGAs, and HSE06 is a screened hybrid. A shift is a core electron's binding energy, as XPS sees it, less its element's mean in the perfect cell. An initial-state shift has no hole, and is that of the depth of r²SCAN's 1s level, for the metals too. A shift with the hole comes from the cost in total energy of taking an electron from one atom's O 1s, In 3d, Ga 2p or Zn 2p shell and out of the cell, while the valence electrons relax, without spin, and the atoms and the other core electrons are held. That cost less the 1s level's depth is set against its mean over eight O, or two atoms of that metal, drawn at random from the perfect cell, and the difference is added to the initial-state shift. A defect's cell is aligned with the perfect one on the levels of the half of the atoms that lie furthest from the defect. The atoms described are any hydroxyl's O, the nearest metal to any H on metal and, where electrons are trapped, the nearby metal or pair of metals whose spheres gain most s electrons in r²SCAN. Beside an H, those must also match the metals that hold the electrons in our DFT code. If that leaves no O or no metal, the most changed one is added, which is that within 4 Å whose 1s level the defect moves most, up or down. In, Ga and Zn count as bonded to O within 2.65, 2.35 and 2.5 Å, and to H within 2.45, 2.2 and 2.25, and H to O within 1.3.", "film's_making": "The film is modelled by 7 cubic, periodic and stoichiometric cells of 174 atoms, with no surface and no hydrogen of their own. A learned potential cooled each from a melt, at 10 K/ps from 1,900 to 700 K, at no pressure. 1 more of this film's cells was dropped for beginning to crystallise. r²SCAN relaxed the cells to zero pressure, though a cube keeps a shear stress of about 1 GPa, and aged them: it put a vacancy (neutral, and +2) or a proton at each O, or a hydride beside each metal atom, relaxed, undid that and relaxed again, and kept any form that was over 0.04 eV lower with no O–O or metal–metal bond. A wider search can still find lower ones. A sputtered or ALD film isn't made so, and its structure may differ.", "known_errors": "An initial-state shift can have the wrong sign beside a defect: in our first 450 or so defects, r²SCAN's hole added 0.4 to 1.0 eV at a hydroxyl, and took 0.3 to 1.0 eV from a metal with trapped electrons, 0.2 ± 0.1 from a hydride's metal and 0.1 ± 0.2 from an O beside a vacancy. Beside a charged defect that was alone, with no free carriers, the shifts would be roughly 0.2 eV higher for each positive charge and lower for each negative one, which can be 100% of them, and that isn't added. The few drawn atoms leave the zero of the shifts with a hole unsure by about 0.04 eV, or 8% of a shift of 0.5 eV. In five defects' cells, a cutoff of 600 eV or four k-points moved r²SCAN's shifts by at most 0.01 eV, or 2% of their mean size. Between gases, such shifts were within about 5% of those of PySCF with all electrons, though each metal had only two or three gases. No larger cell was tried, and no second code has repeated a film.", "lab_check": "Against hydroxyls' measured O 1s shifts in eight crystalline hydroxides and oxyhydroxides, r²SCAN's were 14% (0.16 eV) off on average, mostly too small, which passes our bar of 25%. LAK's and HSE06's were 12% off. In amorphous InGaZnO₄, ZnGa₂O₄ and ZnAl₂O₄, seven separations of O 1s from a metal's line, less the same in that metal's own oxide, were 92% (0.23 eV) off in r²SCAN, which misses that bar, though the sources themselves scatter by 0.1 to 0.3 eV. The shifts of metal–metal bonds in GaSe and InSe had the right sign and were 33% too small, but are too few for a test. No shift at a vacancy or a hydride was checked.", "series": "XPS shifts: pairs of H in oxygen vacancies in amorphous In–Ga–Zn oxide (In:Ga:Zn = 4:1:1)", "cell": {"name": "cell 2, site 171", "atoms_with_no_defect": "In48 Ga12 Zn12 O102", "side_Å": 13.23, "film's_density_g/cm³": 6.37}, "charge": "0", "hydrogen_is": "two H on metals", "metals_about_the_vacant_site_in_the_perfect_film": "In3Ga", "atoms_within_4_Å_of_the_defect_or_described_below,_by_their_numbers_in_this_cell,_xyz_in_Å": "the vacant site: 0.09 0.09 -0.13; H 173: 0.00 0.00 0.00; H 174: -0.86 -1.44 -3.04; Ga 52: -0.01 -1.81 -4.37; In 19: 1.06 -0.84 1.60; In 47: -1.61 -1.03 -1.04; In 11: -1.00 1.80 0.72; Ga 49: 1.95 1.42 -0.67; O 93: 0.11 -2.27 -0.76; O 158: 0.08 0.17 -4.54; O 104: -2.93 -2.33 -2.09; O 154: 1.28 -2.77 -3.38; O 82: 0.52 2.58 -0.47; O 91: 0.33 1.18 2.28; O 159: -2.15 0.70 -2.28; O 150: -2.61 0.44 0.35; O 151: -1.33 -3.06 -5.11; O 87: 2.08 0.21 -2.04; O 161: 2.61 0.68 0.89; Ga 59: -1.15 1.27 -3.69; In 17: 2.00 -1.81 -1.64; In 10: -2.55 -4.03 -3.49; O 117: -0.61 -1.50 2.67; O 129: 2.66 -1.92 0.37; Ga 58: -0.04 -4.06 -0.97; O 155: -2.33 -2.43 0.69; O 79: 0.97 -1.84 -6.06; O 160: -1.21 -4.92 -2.08; In 27: -4.62 -1.47 -3.11; O 99: -4.05 -2.86 -4.64; O 172: -2.33 3.14 -0.42; Ga 55: -2.86 -2.55 -6.21; In 14: 2.25 2.02 2.52; In 1: -3.42 -0.70 1.89", "atoms": [{"line": "O 1s of atom 158", "is": "the most changed O within 4 Å", "neighbours_(and_how_many_O_each_metal_has)": "Ga at 1.86 Å (4 O), Ga at 1.99 Å (4 O), In at 2.05 Å (4 O)", "from_the_defect_Å": 2.4, "in_the_perfect_film": "Ga at 1.88 Å (4 O), Ga at 1.88 Å (4 O), In at 2.13 Å (5 O)", "moved_from_there_Å": 0.29, "initial-state_shift_in_r²SCAN_eV": 0.2, "of_which_the_change_from_the_perfect_film_eV": -0.54, "shift_with_the_hole_eV": {"r²SCAN": 0.21, "LAK": 0.21, "HSE06": 0.21}}, {"line": "In 3d of atom 19", "is": "the nearest metal to an H on metal", "neighbours": "O at 2.10, 2.15, 2.25, 2.28 and 2.29 Å; H at 2.09 Å; nearest metal Zn at 3.14 Å", "from_the_defect_Å": 2.09, "in_the_perfect_film": "O at 2.11, 2.15, 2.18, 2.23, 2.28 and 2.31 Å; nearest metal Zn at 3.12 Å", "moved_from_there_Å": 0.08, "initial-state_shift_in_r²SCAN_eV": 0.4, "of_which_the_change_from_the_perfect_film_eV": 0.46, "shift_with_the_hole_eV": {"r²SCAN": 0.2, "LAK": 0.23, "HSE06": 0.2}}, {"line": "Ga 2p of atom 52", "is": "the nearest metal to an H on metal", "neighbours": "O at 1.89, 1.96, 1.96 and 1.99 Å; H at 1.62 Å; nearest metal In at 3.21 Å", "from_the_defect_Å": 1.62, "in_the_perfect_film": "O at 1.81, 1.84, 1.88 and 1.88 Å; nearest metal In at 3.14 Å", "moved_from_there_Å": 0.31, "initial-state_shift_in_r²SCAN_eV": -0.09, "of_which_the_change_from_the_perfect_film_eV": -0.36, "shift_with_the_hole_eV": {"r²SCAN": -0.32, "LAK": -0.29, "HSE06": -0.33}}], "other_atoms_within_4_Å": {"columns": "the atom (and its neighbours), its distance from the defect in Å, its initial-state shift in r²SCAN, and the change in that from the perfect film, in eV", "rows": ["In 47 (5 O and 2 H, was 6 O) 2.17 0.32 0.49", "In 11 (5 O and 1 H, was 6 O) 2.18 0.20 0.32", "Ga 49 (4 O, was 5 O) 2.35 0.16 0.25", "O 93 (In2Ga) 2.39 0.06 0.30", "O 104 (In4) 2.44 -0.08 0.01", "O 154 (In2Ga) 2.55 -0.21 -0.14", "O 82 (In2GaZn) 2.55 0.07 0.24", "O 91 (In4) 2.59 -0.11 0.17", "O 159 (In2Ga) 2.61 -0.17 0.02", "O 150 (In4) 2.67 0.30 0.18", "O 151 (In2Ga2, was InGa2) 2.67 0.20 -0.23", "O 87 (In2Ga) 2.76 0.49 0.32", "O 161 (In2GaZn) 2.78 0.36 0.38", "Ga 59 (4 O) 2.81 -0.25 -0.08", "In 17 (5 O) 3.08 -0.07 0.14", "In 10 (6 O) 3.13 -0.01 -0.02", "O 117 (In3) 3.13 -0.41 0.07", "O 129 (In3Zn) 3.30 -0.23 0.05", "Ga 58 (4 O) 3.44 -0.02 0.09", "O 155 (In4) 3.44 -0.32 -0.05", "O 79 (InGa2, was In2Ga2) 3.56 0.08 -0.34", "O 160 (In2Ga, was In3Ga) 3.63 0.21 -0.10", "In 27 (6 O) 3.76 0.15 0.02", "O 99 (In2GaZn) 3.84 0.17 0.05", "O 172 (In3Zn) 3.90 0.14 0.20", "Ga 55 (5 O) 3.91 0.03 -0.05", "In 14 (5 O) 3.92 0.05 0.10", "In 1 (6 O) 3.97 0.14 0.05"]}, "initial-state_shifts_in_r²SCAN_of_the_cell's_101_O": {"mean_change_from_the_perfect_film_of_the_18_within_4_Å_eV": 0.03, "greatest_eV": {"here": 0.85, "at_the_same_sites_in_the_perfect_film": 0.87}, "number_over_+0.8_eV": {"here": 1, "at_the_same_sites_in_the_perfect_film": 1}}, "mean_seconds_for_one_hole_on_16_vCPUs,_with_the_last_two_starting_from_r²SCAN's_orbitals": {"the start in PBEsol": 254, "r²SCAN": 392, "LAK": 567, "HSE06": 2520}, "run_times": ["r²SCAN ground state, with core levels and field gradients, in VASP, 2 runs (174 to 175 atoms): 713 to 924 s each on 16 vCPUs (AMD EPYC, Intel Xeon).", "single points with a core hole in r²SCAN, then LAK, then HSE06, in VASP, 3 runs (175 atoms): 3,359 to 4,356 s each on 16 vCPUs (AMD EPYC, Intel Xeon).", "LAK ground state, with core levels and field gradients, in VASP (175 atoms): 850 s on 16 vCPUs (AMD EPYC).", "HSE06 ground state, with core levels and field gradients, in VASP (175 atoms): 3,811 s on 16 vCPUs (AMD EPYC)."]}